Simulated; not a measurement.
{"formula": "FeF2", "space_group": "Pbca", "property": "band gap", "method": {"name": "HSE06, without phonons or spin–orbit coupling", "program": "dft", "known_error": "In our tests on 44 magnetic insulators of 3d metals, HSE06 missed the measured gap, mostly an edge of absorption, by 0.7 eV on average, and was usually too wide."}, "notes": ["Excitations within a partly filled d shell can absorb light far below this gap.", "The remaining notes are on the crystal's structure and ground state.", "r²SCAN+U can choose the wrong magnetic order, or give one to a crystal that really has none.", "With a U, an order of the d orbitals can distort a crystal far more than it really does."], "caution": "The crystal's structure or ground state is in some doubt; see the notes after the results.", "values": {"band_gap_eV": 3.71, "gap_type": "direct", "valence_top_at": "Γ", "conduction_bottom_at": "Γ", "least_direct_gap_eV": 3.71, "sizes_of_the_largest_moments_within_atomic_spheres_μB": {"Fe": 3.48}}, "measured": ["Measured on FeF2 (P42/mnm): ordered moment 4.05 μB (for Fe, at a low temperature).", "Measured on FeF2 (P42/mnm): ordered moment 4 μB (for Fe, 23 K)."], "structure": {"cell": {"a": 5.074, "b": 5.201, "c": 5.132}, "sites": [["Fe", "4a", 0, 0, 0], ["F", "8c", 0.1676, 0.1555, 0.3479]], "relaxed_in": "r²SCAN+U (U = 2.5 eV on Fe)", "starting_structure": "a calculated one from the Alexandria database"}, "ground_state": {"method": "r²SCAN+U", "program": "dft", "energy_above_hull_meV_per_atom": 29, "band_gap_eV": 2.97, "magnetic_order": "antiferromagnetic"}, "notes_on_the_results": {"notes": ["The remaining notes are on the crystal's structure and ground state.", "The crystal's relaxation began in space group Pa-3 with 12 atoms in the primitive cell, and didn't keep that symmetry.", "The crystal lies 29 meV per atom above another structure of this formula, a measured one (COD 9007536) in space group P4_2/mnm."]}, "run_times": {"this_property": ["HSE06 single point with band energies (12 atoms, 54 k-points, bands at 6 k-points, spin-polarised): 59 s on 16 vCPUs (Intel Xeon)."]}}